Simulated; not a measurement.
{"formula": "Cs2KMnF6", "space_group": "Fm-3m", "property": "relaxed structure and ground state", "method": {"name": "r²SCAN", "program": "VASP 6.6.1", "in_general": "The crystal is relaxed with density functional theory in VASP, a plane-wave PAW code, using r²SCAN, a meta-GGA functional, with spin. DFT starts from a learned potential's guess (PET-MAD or PET-OMat) where that lies near the starting structure, and from the starting structure too where the guess goes far. A few collinear magnetic orders are tried wherever a moment survives, and the relaxation keeps the starting symmetry unless such an order lowers it. All this is at 0 K, for perfectly ordered crystals, without zero-point energy, spin–orbit coupling, a Hubbard U or long-range dispersion forces. VASP gives the energies, forces and stresses, and our own optimiser moves the atoms and the cell, with the stress corrected for the finite cutoff."}, "caution": "Some of these results are doubtful; see the notes after them.", "values": {"volume_Å3_per_atom": 18.4, "density_g_per_cm3": 4.28, "formation_energy_eV_per_atom": -3.05, "cohesive_energy_eV_per_atom": 4.1, "band_gap_eV": 0.99, "least_direct_gap_eV": 1.07, "magnetic_order": "ferromagnetic", "net_spin_moment_μB_per_formula_unit": 4.0, "largest_atomic_spin_moment_μB": 3.23}, "structure": {"cell": {"a": 9.029}, "sites": [["Cs", "8c", 0.25, 0.25, 0.25], ["K", "4a", 0, 0, 0], ["Mn", "4b", 0.5, 0.5, 0.5], ["F", "24e", 0.2847, 0, 0]], "relaxed_in": "r²SCAN", "starting_structure": "a calculated one from the Materials Project", "before_relaxation": {"space_group": "Fm-3m", "cell": {"a": 9.218}, "sites": [["Cs", "8c", 0.25, 0.25, 0.25], ["K", "4a", 0, 0, 0], ["Mn", "4b", 0.5, 0.5, 0.5], ["F", "24e", 0.2842, 0, 0]]}}, "notes_on_the_results": {"notes": ["Relaxed Cs₂KMnF₆: space group Fm-3m, 10 atoms in the primitive cell, 18.40 Å³ per atom, 4.28 g/cm³", "Neighbours: Cs has 12 F at 3.21 Å [CsF₁₂ cuboctahedron]. K has 6 F at 2.57 Å [KF₆ octahedron]. Mn has 6 F at 1.94 Å [MnF₆ octahedron]. F has 1 Mn at 1.94 Å, 1 K at 2.57 Å and 4 Cs at 3.21 Å. The shortest Cs–K distance is 3.91 Å and Cs–Mn 3.91 Å.", "Formation energy: −3.050 eV per atom, from bcc Cs (space group Im-3m), bcc K (space group Im-3m), antiferromagnetic δ-Mn (space group Im-3m, lower in r²SCAN than its usual form) and F₂ molecules.", "Magnetism: undecided, since the lowest states are too close to rank with confidence. One has opposed spins and no net moment, and the results here are for another, which is ferromagnetic, with a net moment of 4.00 μB per formula unit (μ₀M = 0.253 T). The moments within atomic spheres, whose radii are about 0.4 of each atom's shortest bond and so grow with it, are Mn 3.23; F 0.05 and 0.01 μB.", "No state is clearly lower than this one, of those found from ten collinear starts. On one structure close to the final one, rougher runs with fewer k-points give the states these energies in meV per Mn, by the share of Mn–Mn pairs that are opposed: parallel, 0; all at 6.35 Å, +12.2; half at 6.35 Å, +13.9. With each relaxed and with the full k-points, the best other state lies 0.2 meV per Mn lower. That is within these runs' error, and here parallel spins are shown.", "The starting symmetry leaves electrons in a partly filled degenerate level, so strains that split it were tried too, and led to this state.", "Parallel spins gain 262 meV per Mn on leaving the crystal's symmetry, under which the electrons share a degenerate level's orbitals equally. That comes from filling some of those orbitals rather than others, together with the distortion, and mostly from the filling if the atoms hardly move.", "That distortion strains the crystal by up to 2.2% and shifts atoms by up to 0.07 Å, which is averaged out in the structure above. Before that averaging, Mn has 6 F (2 at 1.84 and 4 at 2.00 Å).", "Band gap (r²SCAN): 0.99 eV, indirect, from L to X. Both edges belong to the majority spin. The least direct gap within one spin is 1.07 eV, at X."]}, "run_times": {"this_calculation": ["The learned potential PET-OMat, first guess at the structure, which DFT may not use (10 atoms): 10 s on 4 vCPUs (Intel Xeon).", "VASP, r²SCAN single point, 14 runs (spin-polarised): from 1.8 min (10 atoms, 3×3×3 k-mesh, light settings) to 13 min (20 atoms, 32 k-points, light settings) on 4 vCPUs (AMD EPYC), summing to 90 min.", "VASP, r²SCAN single point, 2 runs (20 atoms, 64 k-points, spin-polarised): 8.0 to 9.3 min each on 16 vCPUs (AMD EPYC).", "The learned potential PET-OMat, finite-difference Hessian to precondition DFT's relaxation, 3 runs: from 7 s (20 atoms) to 11 s (10 atoms) on 4 vCPUs (AMD EPYC), summing to 25 s.", "VASP, r²SCAN relaxation, 3 runs (spin-polarised): from 5.2 min (10 atoms, 5×5×5 k-mesh, 3 steps) to 78 min (20 atoms, 36 k-points, 17 steps) on 16 vCPUs, summing to 95 min.", "VASP, r²SCAN single point with band energies (10 atoms, 5×5×5 k-mesh, bands at 86 k-points, spin-polarised): 6.9 min on 16 vCPUs (AMD EPYC).", "Together these used 38 vCPU-hours."]}}